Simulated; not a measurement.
{"formula": "NbV3O8", "space_group": "Cm", "property": "magnetic ordering temperature, exchange couplings and magnons", "method": {"name": "r²SCAN+U (U = 1 eV on V) fit to collinear orders' energies, with a classical Monte Carlo", "program": "The DFT code and UppASD 6.0.2", "known_error": "On oxides and fluorides with a U it was mostly too low, and came within a quarter of the measured ordering temperature for 7 of 9 in our first test but only 1 of 11 in a second, where it gave 0.1 to 2 times the measured one, and it was far too high for a ferromagnetic iodide."}, "notes": ["These values belong to the calculated collinear order, which may well not be the real one, and another order would have others.", "The couplings are from the energies of collinear orders, with the relaxed crystal held. 25 runs were made, in cells of up to 24 atoms. The k-meshes have 36 to 72 points.", "The model leaves out anisotropy, which can hold a collinear order against a small gain.", "The Curie–Weiss temperature is much rougher than an ordering temperature, and can have the wrong sign where couplings compete.", "A coupling's neighbours are the number of such pairs that an atom of its first site has, on average.", "With a U the couplings and magnons may still be too strong. Classical spins order too low, which can hide that in the temperature.", "An element's sites are numbered as they come in the structure.", "The remaining notes are on the crystal's structure and ground state.", "In our tests on oxides, the gap in r²SCAN with a U missed measured ones by 0.5 eV on average, and was about as often too wide as too narrow.", "r²SCAN+U can choose the wrong magnetic order, or give one to a crystal that really has none."], "caution": "Some of these results are doubtful; see the notes after them.", "values": {"neel_temperature_K": null, "mean_field_temperature_K": null, "curie_weiss_temperature_K": 129, "model_keeps_the_order": false, "magnon_bandwidth_meV": null, "mean_spins_with_what_they_induce_μB": {"V1": 1.0, "V2": 2.0, "V3": 1.0}, "chief_couplings": [{"pair": "V1–V2", "distance_Å": 2.98, "neighbours": 1, "spins": "parallel", "J_meV": 6.0}, {"pair": "V1–V2", "distance_Å": 5.0, "neighbours": 2, "spins": "half opposed", "J_meV": 0.8}, {"pair": "V1–V3", "distance_Å": 3.08, "neighbours": 2, "spins": "half opposed", "J_meV": 6.2}, {"pair": "V1–V3", "distance_Å": 3.69, "neighbours": 1, "spins": "parallel", "J_meV": 14.2}, {"pair": "V2–V3", "distance_Å": 3.38, "neighbours": 1, "spins": "parallel", "J_meV": 2.2}, {"pair": "V2–V3", "distance_Å": 3.62, "neighbours": 1, "spins": "parallel", "J_meV": 32.1}, {"pair": "V1–V1", "distance_Å": 3.79, "neighbours": 2, "spins": "opposed", "J_meV": -10.7}]}, "structure": {"cell": {"a": 12.188, "b": 3.794, "c": 6.592, "beta": 106.46}, "sites": [["Nb", "2a", 0, 0, 0], ["V", "2a", 0.0996, 0, 0.5806], ["V", "2a", 0.2955, 0, 0.9723], ["V", "2a", 0.396, 0, 0.5442], ["O", "2a", 0.0636, 0, 0.2815], ["O", "2a", 0.1351, 0, 0.9065], ["O", "2a", 0.2496, 0, 0.6453], ["O", "2a", 0.3329, 0, 0.2887], ["O", "2a", 0.4617, 0, 0.9358], ["O", "2a", 0.5567, 0, 0.571], ["O", "2a", 0.8342, 0, 0.9838], ["O", "2a", 0.937, 0, 0.6281]], "relaxed_in": "r²SCAN+U (U = 1 eV on V)", "starting_structure": "a calculated one from the Materials Project"}, "ground_state": {"method": "r²SCAN+U", "program": "dft", "energy_above_hull_meV_per_atom": 27, "magnetic_order": "antiferromagnetic"}, "notes_on_the_results": {"notes": ["They are fitted to E = −Σ J e·e over pairs of unit vectors, so a positive J favours parallel spins. There are 16 couplings, out to 5.4 Å, which take in those of longer bonds. Of the couplings, 9 are too small to tell from none, and taken as none. The fit misses the energies by 0.46 meV per spin, where those energies span 43 meV per spin. With only 7 of the couplings it misses by 0.59, so the others may be standing in for something else, and the results are rough.", "All of one atom's couplings add up to: V1 +41.7, V2 +40.4, V3 +48.6 meV. In such a sum each counts as positive where it favours this order. In the model, parallel spins lie 2.5 meV per spin above this order, with the structure held.", "Cooled in UppASD, the model ends in a spiral or canted state, 0.73 meV per spin below this order. That gain is 3.2% of the cooled state's energy. In that state the V1–V3 pairs at 3.08 Å that are opposed in this order have a mean cosine of +0.44, and the V1–V3 pairs at 3.08 Å that are parallel in this order have a mean cosine of +0.32. The gain is under twice what the fit misses its own energies by, so it doesn't show which state is really lower.", "In a classical Monte Carlo (UppASD) the cooled state orders at 59 K, against 176 K in mean field. Since that state isn't the collinear order that was calculated, neither of its temperatures is given as a value.", "With the same couplings, quantum spins that all had one S would have mean-field and Curie–Weiss temperatures (S + 1)/S times as large as these classical ones. But the model's moments differ in size, and if the real spins do too, no such factor holds."]}, "run_times": {"this_property": ["r²SCAN+U single point, 11 runs (24 atoms, 36 k-points, spin-polarised): 16 to 58 s each on 16 vCPUs, summing to 5.2 min.", "r²SCAN+U single point, 14 runs (spin-polarised): from 34 s (12 atoms, 72 k-points) to 88 s (24 atoms, 36 k-points) on 4 vCPUs, summing to 12 min.", "UppASD, classical Heisenberg Monte Carlo temperature scan with the model's ground state (6 spins and 18 couplings per cell, supercells of some thousands of spins): 27 s on 16 vCPUs (AMD EPYC).", "Together these used 2.3 vCPU-hours."]}}